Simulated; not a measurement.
{"formula": "Cs4RbU3O12", "space_group": "Im-3m", "property": "relaxed structure and formation energy", "method": {"name": "r²SCAN", "program": "dft", "known_error": "On compounds of Pa to Cm in our tests, with or without rVV10, it missed over 50 measured formation enthalpies by 0.07 to 0.08 eV per atom and 147 volumes by 2.2% on average. Its competing phases and elements may have used any of our builds. Put on one zero, their energies agreed within 0.13 meV per atom in nine of ten, but about one magnetic run in fifty ended in another state."}, "notes": ["A learned potential took the relaxation's first steps, and DFT finished it. No distortion of lower symmetry was looked for, except any that an order of spins or orbitals brings, so the crystal may be unstable against one.", "The values with spin–orbit coupling rest on a further run, with no atom moved and the spins started along c. All the others leave it out. With Pa to Cm we haven't tested the coupling's effect on the formation energy against measurement, and it can differ much between functionals and between programs.", "The hull is built from a list of measured and predicted phases of these elements, in the same method. Most of those were relaxed by a learned potential and then loosely by DFT, which in a few left the potential's cell as it was.", "In our tests the cohesive energies of Th to Cm missed by up to 1 eV per atom.", "The states at the Fermi level are averaged over about 0.1 eV.", "A label such as O1 counts that element's sites, in the structure's order.", "The formation energy is relative to bcc Cs, bcc Rb, α-U and O₂ molecules.", "Our list of phases has no other structure of this formula, so none was compared.", "Uranium has no stable isotope, so this crystal is radioactive.", "Without a U, r²SCAN can turn an insulating oxide or halide with moments into a metal.", "r²SCAN can give a metal moments that are too large, or that the real one lacks, and can choose the wrong order."], "caution": "Some of these results are doubtful; see the notes after them.", "values": {"formation_energy_eV_per_atom": -2.773, "energy_above_hull_meV_per_atom": 58, "cohesive_energy_eV_per_atom": 5.47, "band_gap_eV": 0.0, "states_at_fermi_level_per_eV_per_atom": 0.52, "unenhanced_sommerfeld_coefficient_mJ_per_K2_per_mol_of_atoms": 1.23, "density_g_per_cm3": 6.8, "volume_Å3_per_atom": 18.6, "magnetic_order": "ferromagnetic", "kind_of_order_is_decided_in_this_method": true, "net_moment_μB_per_formula_unit": 1.0, "formation_energy_with_spin_orbit_eV_per_atom": -2.811, "band_gap_with_spin_orbit_eV": 0.0, "dimensions_of_bonding": 3, "is_polar": false, "nearest_neighbours_Å": {"U–O": 1.86, "Rb–O": 2.67, "Cs–O": 3.2}, "neighbours": {"Cs": "12 O (6 at 3.20 and 6 at 3.23 Å) [CsO₁₂ cuboctahedron]", "Rb": "6 O at 2.67 Å [RbO₆ octahedron]", "U": "6 O (2 at 1.86 and 4 at 2.27 Å, the nearest two 180° apart) [UO₆ octahedron, uneven bonds]", "O1": "2 U at 2.27 Å (180° apart) and 4 Cs at 3.20 Å", "O2": "1 U at 1.86 Å, 1 Rb at 2.67 Å and 4 Cs at 3.23 Å"}, "shortest_distances_of_other_pairs_Å": {"Cs–Rb": 3.92, "Cs–U": 3.92}, "lowest_mixture_of_other_formulas": [{"formula": "Cs2UO4", "space_group": "I4/mmm", "share_of_atoms": 0.7, "formation_energy_eV_per_atom": -2.839, "structure_is_from": "the Materials Project"}, {"formula": "Rb2U2O7", "space_group": "Imma", "share_of_atoms": 0.275, "formation_energy_eV_per_atom": -3.064, "structure_is_by_analogy": true}, {"formula": "O2", "space_group": "C2/m", "share_of_atoms": 0.025, "formation_energy_eV_per_atom": -0.028, "structure_is_from": "the Materials Project"}], "energy_above_that_mixture_meV_per_atom": 58}, "structure": {"cell": {"a": 9.061}, "sites": [["Cs", "8c", 0.25, 0.25, 0.25], ["Rb", "2a", 0, 0, 0], ["U", "6b", 0, 0.5, 0.5], ["O", "12d", 0.25, 0, 0.5], ["O", "12e", 0.2951, 0, 0]], "relaxed_in": "r²SCAN", "before_relaxation": {"source": "a calculated one from the Alexandria database", "space_group": "Im-3m", "cell": {"a": 9.145}, "sites": [["Cs", "8c", 0.25, 0.25, 0.25], ["Rb", "2a", 0, 0, 0], ["U", "6b", 0, 0.5, 0.5], ["O", "12d", 0.25, 0, 0.5], ["O", "12e", 0.2944, 0, 0]]}}, "notes_on_the_results": {"notes": ["Through its 6 O, U shares corners with 4 U (U–O–U 180°). That count leaves out Cs and Rb.", "The Rb₂U₂O₇ in the mixture lies 12 meV per atom below a measured form, which is in space group P2_1/c (COD 1529012).", "Its Fermi level lies less than 0.1 eV below a gap of about 2.1 eV, with 1 hole between them for every 20 atoms. A functional without exact exchange, or a high symmetry, can spread out a carrier that the real crystal traps.", "Its states at the Fermi level have no value with spin–orbit coupling, since the ground state and the further runs with it and without it don't all have the same net moment, which may or may not be the coupling's doing.", "The moments vanish in a run with spin–orbit coupling, so the magnetic order that is given may exist only without it."]}, "run_times": {"relaxation_and_ground_state": ["The learned potential PET-OMat, first guess at the structure, which DFT may not use (20 atoms): 10 s on 4 vCPUs (AMD EPYC).", "r²SCAN single point, 4 runs (20 atoms): from 13 s (4×4×4 k-mesh, light settings) to 29 s (7×7×7 k-mesh) on 4 vCPUs (Intel Xeon), summing to 91 s.", "r²SCAN relaxation (20 atoms, 5×5×5 k-mesh, spin-polarised, 5 steps): 44 s on 16 vCPUs (AMD EPYC).", "r²SCAN single point, 3 runs (20 atoms, 4×4×4 k-mesh, spin-polarised, light settings): 61 s to 2.5 min each on 4 vCPUs (Intel Xeon), summing to 4.6 min.", "r²SCAN single point, 4 runs (spin-polarised): from 25 s to 62 s (both of those: 40 atoms, 32 k-points, light settings) on 16 vCPUs (Intel Xeon), summing to 2.7 min.", "r²SCAN single point with band energies, 2 runs (20 atoms, 7×7×7 k-mesh, spin-polarised): 37 s (bands at 39 k-points) and 37 s (bands at 4 k-points) on 16 vCPUs (Intel Xeon).", "r²SCAN single point with density of states (20 atoms, 4×4×4 k-mesh, 8×8×8 k-mesh for the density of states, spin-polarised): 31 s on 16 vCPUs (Intel Xeon).", "r²SCAN+SOC single point with density of states, 3 runs (20 atoms, 4×4×4 k-mesh, 8×8×8 k-mesh for the density of states): 4.8 to 9.8 min each on 16 vCPUs (Intel Xeon), summing to 22 min.", "Together these used 7.7 vCPU-hours."]}}